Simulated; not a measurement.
{"formula": "V5MoFe4", "space_group": "P4/mmm", "property": "relaxed structure and formation energy", "method": {"name": "r²SCAN", "program": "dft", "known_error": "On magnetic metals in our tests, it missed measured formation enthalpies by 0.08 eV per atom and volumes by 2% on average. Its competing phases and elements may have used any of our builds. Put on one zero, their energies agreed within 0.13 meV per atom in nine of ten, but about one magnetic run in fifty ended in another state."}, "notes": ["A learned potential took the relaxation's first steps, and DFT finished it. No distortion of lower symmetry was looked for, except any that an order of spins or orbitals brings, so the crystal may be unstable against one.", "The hull is built from a list of measured and predicted phases of these elements, in the same method. Most of those were relaxed by a learned potential and then loosely by DFT, which in a few left the potential's cell as it was.", "In our tests the cohesive energies of 22 transition metals missed by 0.4 eV per atom on average, and a compound carries its elements' errors in proportion.", "The states at the Fermi level are averaged over about 0.1 eV.", "A label such as V1 counts that element's sites, in the structure's order.", "The formation energy is relative to bcc V, bcc Mo and ferromagnetic bcc Fe.", "Our list of phases has no other structure of this formula, so none was compared.", "r²SCAN puts the magnetic metals Cr, Fe and Co too low in energy beside many of their compounds, so one that has been made can seem unstable, most of all where that element is among its competing phases. In our tests, the formation energies of CoSb, Co₂P, Zr₂Co, HfCo₂, FeGe, FeSi and Cr₃Si lay about 0.1 to 0.2 eV per atom above measured ones, but those of Pt's alloys with Cr or Fe (CrPt₃, FePt, FePt₃ and Fe₃Pt) lay about as far below.", "r²SCAN can give a metal moments that are too large, or that the real one lacks, and can choose the wrong order.", "r²SCAN's large moments on V made several metals' volumes over 5% too large in our tests."], "structure": {"cell": {"a": 2.981, "c": 14.743}, "sites": [["V", "1a", 0, 0, 0], ["V", "2g", 0, 0, 0.1983], ["V", "2g", 0, 0, 0.3965], ["Mo", "1d", 0.5, 0.5, 0.5], ["Fe", "2h", 0.5, 0.5, 0.0998], ["Fe", "2h", 0.5, 0.5, 0.2973]], "relaxed_in": "r²SCAN", "before_relaxation": {"source": "a calculated one from the Alexandria database", "space_group": "P4/mmm", "cell": {"a": 2.948, "c": 14.347}, "sites": [["V", "1a", 0, 0, 0], ["V", "2g", 0, 0, 0.1945], ["V", "2g", 0, 0, 0.3926], ["Mo", "1d", 0.5, 0.5, 0.5], ["Fe", "2h", 0.5, 0.5, 0.0972], ["Fe", "2h", 0.5, 0.5, 0.2912]]}}, "values": {"formation_energy_eV_per_atom": -0.058, "energy_above_hull_meV_per_atom": 57, "cohesive_energy_eV_per_atom": 4.82, "band_gap_eV": 0.0, "states_at_fermi_level_per_eV_per_atom": 0.68, "unenhanced_sommerfeld_coefficient_mJ_per_K2_per_mol_of_atoms": 1.61, "density_g_per_cm3": 7.28, "volume_Å3_per_atom": 13.1, "magnetic_order": "ferrimagnetic", "kind_of_order_is_decided_in_this_method": true, "net_moment_μB_per_formula_unit": 3.03, "dimensions_of_bonding": 3, "is_polar": false, "nearest_neighbours_Å": {"V–Fe": 2.56, "V–Mo": 2.6}, "neighbours": {"V1": "8 Fe at 2.57 Å and 6 V (2 at 2.92 and 4 at 2.98 Å)", "V2": "8 Fe at 2.56 Å and 6 V (2 at 2.92 and 4 at 2.98 Å)", "V3": "4 Fe at 2.57 Å, 4 Mo at 2.60 Å and 6 V (1 at 2.92, 4 at 2.98 and 1 at 3.05 Å)", "Mo": "8 V at 2.60 Å, 4 Mo at 2.98 Å and 2 Fe at 2.99 Å", "Fe1": "8 V (4 at 2.56 and 4 at 2.57 Å) and 6 Fe (1 at 2.91, 1 at 2.94 and 4 at 2.98 Å)", "Fe2": "8 V (4 at 2.56 and 4 at 2.57 Å), 5 Fe (1 at 2.91 and 4 at 2.98 Å) and 1 Mo at 2.99 Å"}, "lowest_mixture_of_other_formulas": [{"formula": "VFe2", "space_group": "I4/mmm", "share_of_atoms": 0.51, "formation_energy_eV_per_atom": -0.127, "structure_is_by_analogy": true}, {"formula": "V3Mo2", "space_group": "R-3m", "share_of_atoms": 0.25, "formation_energy_eV_per_atom": -0.121, "structure_is_by_analogy": true}, {"formula": "V3Fe", "space_group": "P4/mmm", "share_of_atoms": 0.24, "formation_energy_eV_per_atom": -0.085, "structure_is_by_analogy": true}], "energy_above_that_mixture_meV_per_atom": 57}, "run_times": {"relaxation_and_ground_state": ["The learned potential PET-OMat, first guess at the structure, which DFT may not use (10 atoms): 9 s on 4 vCPUs (AMD EPYC).", "r²SCAN single point (10 atoms, 72 k-points, spin-polarised): 29 s on 4 vCPUs (AMD EPYC).", "r²SCAN relaxation, 5 runs (spin-polarised): from 16 s (10 atoms, 324 k-points, 8 steps) to 28 s (20 atoms, 338 k-points, 4 steps) on 16 vCPUs, summing to 1.9 min.", "r²SCAN single point, 71 runs (10 atoms): from 12 s (507 k-points, light settings) to 56 s (507 k-points, spin-polarised, light settings) on 4 vCPUs, summing to 39 min.", "r²SCAN single point, 11 runs (20 atoms, spin-polarised): from 9 s (196 k-points, light settings) to 23 s (338 k-points) on 16 vCPUs (AMD EPYC), summing to 2.8 min.", "r²SCAN single point with band energies (10 atoms, 676 k-points, bands at 169 k-points, spin-polarised): 28 s on 16 vCPUs (AMD EPYC).", "Together these used 4.0 vCPU-hours."]}}